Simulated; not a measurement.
{"formula": "KrF2", "space_group": "I4/mmm", "property": "band gap", "method": {"name": "HSE06, without phonons or spin–orbit coupling, but for the values that name the coupling", "program": "dft", "known_error": "In our tests on crystals of molecules or rare-gas atoms, HSE06's gap was 2 to 4.6 eV narrower than our G₀W₀'s and 3.8 narrower than one measured band gap, though 0.3 above one edge of absorption."}, "notes": ["HSE06's band edges were sought on its k-mesh, at points where the ground state's bands lie at or near their edges, and where its own levels pointed to a narrower gap. So a place that symmetry doesn't fix is usually taken from those bands, and is only rough.", "The change that spin–orbit coupling makes to the gap is from HSE06 made self-consistent with it.", "Coordinates of k are in the reciprocal axes of the conventional cell."], "structure": {"cell": {"a": 4.038, "c": 6.465}, "sites": [["Kr", "2a", 0, 0, 0], ["F", "4e", 0, 0, 0.2942]], "relaxed_in": "r²SCAN+rVV10", "starting_structure": "a measured one from the Crystallography Open Database"}, "values": {"band_gap_eV": 4.93, "gap_type": "indirect", "valence_top_at": "zone-boundary point k = (0, 0, 1)", "conduction_bottom_at": "near k = (0, 0, 0.59)", "least_direct_gap_eV": 5.14, "least_direct_gap_at": "near k = (0, 0, 0.65)", "band_gap_with_spin_orbit_eV": 4.79, "least_direct_gap_with_spin_orbit_eV": 5.02}, "ground_state": {"method": "r²SCAN+rVV10", "program": "dft", "energy_above_hull_meV_per_atom": 0, "band_gap_eV": 3.44, "magnetic_order": "none"}, "notes_on_the_results": {"notes": ["The remaining notes are on the crystal's structure and ground state.", "Its volume ends 7% smaller than in the measured structure from which it began. The calculation leaves out thermal and zero-point expansion."]}, "run_times": {"this_property": ["HSE06 single point with band energies (3 atoms, 5×5×5 k-mesh, bands at 7 k-points): 5 s on 16 vCPUs (AMD EPYC).", "r²SCAN+SOC single point with band energies (3 atoms, 5×5×5 k-mesh, with a search for the band edges over many further k-points): 5 s on 4 vCPUs (AMD EPYC).", "HSE06+SOC single point with band energies (3 atoms, 5×5×5 k-mesh, bands at 3 k-points): 11 s on 16 vCPUs (AMD EPYC).", "r²SCAN single point, 2 runs (3 atoms): 4 s (200 k-points) and 5 s (9×9×9 k-mesh) on 4 vCPUs (AMD EPYC).", "r²SCAN single point with band energies, 2 runs (3 atoms, 200 k-points): 5 s (bands at 108 k-points) and 5 s (bands at 10 k-points) on 4 vCPUs (AMD EPYC).", "Together these used 5.9 vCPU-minutes."]}}